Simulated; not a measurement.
{"formula": "Ag2Cd3P10", "space_group": "R3m", "property": "point defect", "of": {"defect": "P vacancy", "site": ["P", "9b", 0.1773, 0.8227, 0.2408]}, "method": {"name": "r²SCAN supercell at one k-point, searched from several starting structures in PBEsol, corrected for its size, and set against HSE06's band edges", "program": "VASP 6.6.1, with our DFT code for the band edges and the permittivity, and pydefect 0.10.1 for the correction"}, "notes": ["The remaining notes are on the crystal's structure and ground state.", "The gap in r²SCAN is typically 20 to 30% too narrow, by our tests."], "values": {"host_band_gap_eV": 1.53, "stable_charges": [1, 0, -1], "transition_levels": [{"charges": "+1/0", "above_valence_band_eV": 0.89, "below_conduction_band_eV": 0.64}, {"charges": "0/-1", "above_valence_band_eV": 1.14, "below_conduction_band_eV": 0.38}], "formation_energy_with_fermi_level_at_valence_band_top_eV": {"+1": 0.81, "0": 1.69, "-1": 2.84}, "formation_energy_with_fermi_level_in_mid_gap_eV": 1.57, "growth_for_these_energies": {"favours_the_defect": "most", "chemical_potentials_from_elements_at_0_K_eV": {"P": -0.13}, "in_equilibrium_with": ["elemental Ag", "solid CdP₂ from the Materials Project"]}, "opposite_growth": {"chemical_potentials_from_elements_at_0_K_eV": {"P": -0.04}, "in_equilibrium_with": ["solid Ag₃P₁₁ from the Materials Project", "solid CdP₄ from the Materials Project"], "adds_to_formation_energy_eV": 0.09}, "unpaired_electrons": {"+1": 0, "0": 1, "-1": 0}, "capture_of_a_carrier": {"charge_before": 0, "captures": "hole", "zero_phonon_line_eV": 0.89, "relaxation_energy_eV": 0.3, "mean_phonon_energy_meV": 19, "huang_rhys_factor": 15.8, "classical_barrier_to_nonradiative_capture_eV": 0.29, "emission_peak_if_radiative_eV": 0.59, "emission_width_at_300_K_eV": 0.3}}, "structure": {"cell": {"a": 7.642, "c": 18.471}, "sites": [["Ag", "3a", 0, 0, 0], ["Ag", "3a", 0, 0, 0.4004], ["Cd", "9b", 0.1288, 0.8712, 0.8713], ["P", "3a", 0, 0, 0.5343], ["P", "9b", 0.1598, 0.8402, 0.7293], ["P", "9b", 0.1773, 0.8227, 0.2408], ["P", "9b", 0.1782, 0.8218, 0.3592]], "relaxed_in": "r²SCAN", "starting_structure": "a guess, made by putting other elements into another crystal's structure, and relaxing or resizing it with learned potentials"}, "ground_state": {"method": "r²SCAN", "program": "our DFT code", "energy_above_hull_meV_per_atom": 0, "magnetic_order": "none"}, "notes_on_the_results": {"notes": ["Charges from +3 to −1 were calculated, in a supercell of 60 atoms whose images lie 10.8 Å apart. There, at one mean-value k-point, away from Γ, VASP relaxed 16 defect structures with PBEsol, and then, with r²SCAN, the best at each charge that the defect held. A relaxation stops, often at its first step in the second functional, once it is predicted to gain under 4 meV more in the first or 8 meV in the second, and that gain is counted. One that runs out of steps may have up to 50 meV left. The size correction (after Kumagai and Oba) uses a static permittivity of 12.7 to 12.9 by axis. Of three sites it is on the one that is lowest at a charge of +1, by 0.01 and 0.01 eV in PBEsol. Its other charges were started only there, and on another site its levels may differ. Of the four sites that P has, only three were calculated.", "Aligned by the mean electrostatic potential, HSE06's valence-band top lies 0.24 eV below r²SCAN's, and its conduction-band bottom 0.08 eV above r²SCAN's, whose gap is 1.20 eV with the supercell's settings. Unless it is said below, a deep level stays put while those edges move, so its depth changes by that edge's shift.", "At a charge of +1, its 2 nearest P (at first 2.19 Å away) move by 0.4 to 0.6 Å inwards, and its 2 nearest Cd (at first 2.63 Å away) move about 0.25 Å outwards, and two P have formed a bond of 2.39 Å. At a charge of 0, with one unpaired electron and 60% of the atoms' spin on two P, its 2 nearest P (at first 2.19 Å away) move about 0.25 Å inwards, and its 2 nearest Cd (at first 2.63 Å away) move about 0.2 Å outwards. At a charge of −1, its 2 nearest P (at first 2.19 Å away) move about 0.2 Å inwards, and its 2 nearest Cd (at first 2.63 Å away) move about 0.1 Å outwards.", "At a charge of 0 the defect can capture a hole from the valence-band top, which frees 0.89 eV. The atoms then move, by 4.6 amu^½ Å in mass-weighted distance, and give 0.30 eV to phonons, so the emission peaks at 0.59 eV. By the forces that set off that motion, the phonons' mean energy is 19 meV, and so the Huang–Rhys factor is 16. That makes the band 0.18 eV wide at half its height in the cold, and 0.30 eV at 300 K. The two states' parabolas cross 0.29 eV up, which is the classical barrier to capture without light. Any error in HSE06's gap passes into these energies. Stiff modes rule the phonons' mean energy, so the Huang–Rhys factor is a lower bound. In our tests in GaN, this method's emission peaks were 0.15 to 0.9 eV too low."], "on_the_method": {"known_error": "This sort of defect wasn't checked systematically, but donors' levels deeper than 0.1 eV were 0.4 eV from measured ones on average, and anion vacancies' 0.6 eV; formation energies were 0.5 eV off for Schottky and Frenkel pairs, nearly all in halides, and a like calculation of neutral oxygen vacancies was 0.8 eV off."}}, "run_times": {"this_property": ["Our DFT code, r²SCAN single point (15 atoms, 3×3×3 k-mesh): 4 s on 4 vCPUs (AMD EPYC).", "Our DFT code, HSE06 single point with band energies (15 atoms, 4×4×4 k-mesh, bands at 1 k-point): 99 s on 16 vCPUs (Intel Xeon).", "Our DFT code, r²SCAN single point with band energies (15 atoms, 4×4×4 k-mesh, bands at 4 k-points): 8 s on 4 vCPUs (AMD EPYC).", "Our DFT code, r²SCAN DFPT Γ-point phonons, permittivity and Born charges with their ground state (15 atoms, 4×4×4 k-mesh, further k-points of its own for the field's response): 64 s on 16 vCPUs (Intel Xeon).", "pydefect, finite-size charge corrections, 17 runs: 2 to 3 s each on 4 vCPUs, summing to 37 s.", "Its runs, timed or not, include those on the perfect crystal, and any on an element, but not those behind its hull of competing phases."]}}